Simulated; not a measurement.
{"formula": "Rb2CuCl3", "space_group": "Pnma", "property": "large polarons", "method": {"name": "r²SCAN+rVV10, by Fröhlich's model and Feynman's solution of it, from the band masses, the Born charges and the vibrations at Γ, with the response to a field in r²SCAN", "program": "dft", "known_error": "In our tests on six simple semiconductors and halides, the electrons' coupling lay within 20% of the value that follows from measurements in five (listed by Devreese, arXiv:cond-mat/0004497) and was half of it in CuCl (whose measured phonon we took from memory), and holes, edges of d or f bands and compounds of Pb, Bi or Po weren't tested."}, "notes": ["Masses are in electron masses, at the polar phonons' energy from each band edge, and α is the Fröhlich coupling. The model leaves out short-range forces, which can trap a carrier whatever its α.", "The remaining notes are on the crystal's structure and ground state.", "r²SCAN binds monovalent Cu in halides too weakly against divalent Cu and the metal, by 0.3 to 0.5 eV for each Cu atom in our tests against measurement. So it makes the real CuCl, CuBr and CuI unstable, and halides with less Cu too stable.", "r²SCAN+rVV10 puts Cu's and Ag's filled d levels too high, so such a compound's gap is typically 1 to 2 eV too narrow, and can close."], "caution": "Some of these results are doubtful; see the notes after them.", "values": {"electron_frohlich_coupling": 2.66, "electron_polaron_binding_meV": 61, "electron_polaron_mass_m_e": 0.72, "hole_frohlich_coupling": 14.5, "hole_polaron_binding_meV": null, "hole_polaron_mass_m_e": null, "mean_longitudinal_polar_phonon_meV": 22}, "structure": {"cell": {"a": 12.412, "b": 4.136, "c": 12.903}, "sites": [["Rb", "4c", 0.0141, 0.25, 0.1727], ["Rb", "4c", 0.1718, 0.25, 0.5273], ["Cu", "4c", 0.2559, 0.25, 0.8088], ["Cl", "4c", 0.1401, 0.25, 0.9501], ["Cl", "4c", 0.274, 0.25, 0.2223], ["Cl", "4c", 0.4353, 0.25, 0.8607]], "relaxed_in": "r²SCAN+rVV10", "starting_structure": "a calculated one from the Materials Project"}, "ground_state": {"method": "r²SCAN+rVV10", "program": "dft", "energy_above_hull_meV_per_atom": 5, "magnetic_order": "none"}, "notes_on_the_results": {"notes": ["ε∞ is 2.81 and ε₀ is 5.26, and 1/ε∞ − 1/ε₀, as a mean over directions, is 0.165. The longitudinal polar modes that screen most lie between 19 and 28 meV.", "Electrons, at Γ: the conductivity mass is 0.42, and α uses ⟨√m⟩² = 0.42. Summed over the polar modes, α is 2.66, and with a mean phonon of 22 meV the length √(ħ/2mω) is 20.2 Å. The polaron is bound by 61.4 meV, and its mass is 0.72.", "Holes, at Γ: the conductivity mass is 7.2, and α uses ⟨√m⟩² = 13, over 3 bands. Summed over the polar modes, α is 14.49, and with a mean phonon of 22 meV the length √(ħ/2mω) is 3.7 Å. The polaron is bound by 561 meV, and its mass is 51000. With the band's anisotropy, the coupling is taken to add to the polaron's mass as α = 24.87 would in a round band. The bands' mixing, which is left out, would make the polaron heavier. By direction and band, the masses run from about 2.5 to 110 or more, so one mass stands for them only roughly. The polaron's binding and mass count as no value, since so strongly coupled a carrier may well trap itself and hop, which a large polaron's model doesn't describe."]}, "run_times": {"this_property": ["r²SCAN+rVV10 finite-difference Γ-point phonons with their ground state (24 atoms, 32 k-points): 2.3 min on 16 vCPUs (AMD EPYC).", "r²SCAN DFPT permittivity and Born charges with their ground state (24 atoms, 32 k-points, further k-points of its own for the field's response): 44 s on 16 vCPUs (AMD EPYC).", "r²SCAN+rVV10 single point with band energies (24 atoms, 20 k-points, bands at 56 k-points): 19 s on 16 vCPUs (Intel Xeon).", "Together these used 53 vCPU-minutes."]}}